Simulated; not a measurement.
{"formula": "Cu2SnF8", "space_group": "C2/m", "property": "lattice thermal conductivity", "of": {"temperature_K": 300}, "method": {"name": "the phonons' Boltzmann equation with three-phonon, four-phonon and isotope scattering but none by spins, and wave-like tunnelling between branches, on forces from r²SCAN", "program": "The DFT code, phono3py 4.13 and FourPhonon 1.3, with our own scripts for the force constants", "known_error": "In our tests near 300 K, some in PBEsol, crystals that were too anharmonic for this method or had imaginary modes came out at 0.3 to 4 times the measured value."}, "notes": ["The crystal is taken as perfectly ordered, and any mixing of its elements on one kind of site, as in a solid solution, would usually lower the conductivity, and greatly if their masses differ widely.", "The forces are those of the antiferromagnetic state that was calculated, at 0 K. Heat that the spins carry is left out, and so is their scattering of phonons. That scattering would lower the lattice's part, above all where the spins are disordered. In our test at 300 K, MnF₂, MnO and MnTe, and NiO and Fe₂O₃ with a U, came out at 0.7 to 1.4 times their measured conductivities, but Cr₂O₃ at 3.4 times.", "An element's sites are numbered in the order in which the structure lists them.", "Wavevectors q are in the reciprocal axes of the conventional cell.", "The values leave out spin–orbit coupling.", "The remaining notes are on the crystal's structure and ground state.", "r²SCAN can choose the wrong magnetic order, or give one to a crystal that really has none."], "caution": "Some of these results are doubtful; see the notes after them.", "structure": {"cell": {"a": 8.856, "b": 6.785, "c": 4.556, "beta": 92.6}, "sites": [["Cu", "4i", 0.3836, 0, 0.7397], ["Sn", "2a", 0, 0, 0], ["F", "4i", 0.1692, 0, 0.7283], ["F", "4i", 0.4079, 0, 0.2524], ["F", "8j", 0.1105, 0.2051, 0.2284]], "relaxed_in": "r²SCAN", "starting_structure": "a calculated one from the Alexandria database"}, "values": {"conductivity_W_per_m_K": null}, "ground_state": {"method": "r²SCAN", "program": "dft", "energy_above_hull_meV_per_atom": 49, "magnetic_order": "antiferromagnetic"}, "notes_on_the_results": {"notes": ["The conductivity isn't settled, since at 300 K the calculated widths of its phonons are on average 8.7% of their frequencies, and we trust this perturbation theory only up to 8%. The fitted force constants give no imaginary phonon.", "The solution itself came to 2.19 W/(m K), as a mean over directions. That and the figures below may be far off, and count as no values. In our tests, crystals that were too anharmonic mostly came out at 0.4 to 0.9 times their measured conductivities, but CuI at 4 times. The force constants were fitted to the forces in 64 randomly displaced supercells, with Born charges found by perturbation theory with PBEsol+U, on the crystal as relaxed in that, with a U of 7 eV on Cu.", "By direction, the solution came to 2.47 W/(m K) along a, 2.58 along b and 1.54 along c, and its principal values are 1.48, 2.51 and 2.58. The lowest lies 11° from the normal to a and b.", "The heat capacity is 2.81 MJ/(m³ K). In displacements as large as classical thermal motion's, the cubic forces are 20% of the harmonic ones. The strongest bonds set that figure, which says little of a loosely held atom. Over all the modes, most of which carry little heat, the phonons' widths are on average 8.7% of their frequencies. Four-phonon collisions make 20% of the scattering of those that carry the heat.", "Half of the heat is carried by phonons below 45 cm⁻¹, and nine tenths below 216, in a spectrum that reaches 638 and whose widest gap runs from 382 to 422. Half is carried by free paths of over 11 nm, in modes that hold 0.90% of the heat capacity. Half is carried by phonons that are faster than 2.2 km/s, and half by those that live longer than 4.3 ps. These medians follow whichever modes still carry the heat, so more scattering can raise them.", "By frequency, in steps of 50 cm⁻¹ from zero, the shares of the heat are 55, 25, 6, 4, 2, 1, 1, 0, 1 and 2%, with 3% above 500. By branch, counted from the lowest at each wavevector, the first 6 carry 29, 30, 17, 3, 3 and 2%, and the other 27 together 17%.", "These are the 8 modes with the largest shares of the heat on this mesh of 770 wavevectors, each with its number of equivalent wavevectors, its frequency, speed and lifetime, and their joint share: branch 1 at q = (0, 0, 1/11), ×2, 11 cm⁻¹, 2.6 km/s, 62 ps, 3.4%; branch 2 at q = (1/5, 0, 0), ×2, 16 cm⁻¹, 2.2 km/s, 69 ps, 3.1%; branch 2 at q = (0, 1/7, 0), ×2, 16 cm⁻¹, 2.4 km/s, 63 ps, 3.0%; branch 3 at q = (1/5, 0, 0), ×2, 36 cm⁻¹, 4.7 km/s, 12 ps, 2.4%; branch 1 at q = (0, 1/7, 1/11), ×4, 19 cm⁻¹, 2.6 km/s, 25 ps, 2.4%; branch 2 at q = (0, 0, 1/11), ×2, 12 cm⁻¹, 1.8 km/s, 86 ps, 2.2%; branch 1 at q = (1/5, 0, 0), ×2, 11 cm⁻¹, 1.9 km/s, 54 ps, 1.9%; branch 1 at q = (0, 1/7, 0), ×2, 12 cm⁻¹, 1.6 km/s, 80 ps, 1.9%. The modes nearest Γ also stand for the longer waves that the mesh misses, so their shares, and those of the lowest frequencies, depend on the mesh. The four-phonon rates are sampled at random, so the lifetime and share of a mode that is scattered mostly that way can be far off.", "It would be 22% higher without four-phonon scattering, the same with one isotope of each element, and the same by relaxation times, which treat every collision as resisting the flow. Tunnelling between modes gives 22% of it, or 0.49 W/(m K), which is left out of the shares of the heat above. Our own correction for the longest sound waves, which phono3py's mesh samples poorly, gives 11% of the conductivity. In grains of 100 nm, whose walls scatter every phonon, it is 1.83 W/(m K), or 84% as much. That includes 0.49 W/(m K) of tunnelling, which was calculated again with the walls' scattering added to the modes' widths. Of the heat in those grains, tunnelling aside, half is carried below 56 cm⁻¹ and nine tenths below 268, and the lowest three branches carry 69%. With tunnelling, the conductivity within such a grain is 1.98 W/(m K) along a, 2.23 along b and 1.29 along c. Tunnelling isn't calculated again for the mean values without four-phonon scattering and with one isotope of each element, but is held at 0.49 W/(m K).", "By the fitted force constants, the lowest optical mode at Γ is 74 cm⁻¹, with 93% of its kinetic energy on F (48% on F3 and 26% on F2); and the lowest mode of the waves that double the cell, at q = (0, 0, 1/2), is 35 cm⁻¹, with 100% of its kinetic energy on F (50% on F3 and 38% on F1). Under 40 cm⁻¹ the fit can be off by tens of cm⁻¹, and can hide a weak instability. A mode can be low because its atoms are heavy, so these shares needn't show which atom is held most loosely.", "At 300 K its phonons are strongly damped. Heat then also shifts their frequencies, which is left out, and can change the value by a third or more.", "A separate calculation of its harmonic spectrum, by frozen waves, found no imaginary mode at its own wavevectors.", "The remaining notes are on the crystal's structure and ground state.", "Without a U, the gap in r²SCAN of a compound with moments on an open d shell can be several times too narrow."]}, "run_times": {"this_property": ["Drawing of randomly displaced supercells: 2 s on 4 vCPUs (AMD EPYC).", "r²SCAN single point, 68 runs (spin-polarised): from 21 s (66 atoms, 2×2×2 k-mesh) to 87 s (110 atoms, 12 k-points) on 16 vCPUs (AMD EPYC), summing to 50 min.", "PBEsol+U single point, 4 runs (22 atoms, spin-polarised): from 10 s (24 k-points, light settings) to 17 s (32 k-points) on 4 vCPUs (AMD EPYC), summing to 52 s.", "PBEsol+U single point (22 atoms, 144 k-points, spin-polarised): 15 s on 16 vCPUs (AMD EPYC).", "PBEsol+U search for the lowest filling of the orbitals, 2 runs (22 atoms, 18 k-points, spin-polarised, light settings): 8 to 58 s each on 4 vCPUs (AMD EPYC).", "PBEsol+U relaxation (22 atoms, 32 k-points, spin-polarised, 8 steps): 20 s on 16 vCPUs (AMD EPYC).", "PBEsol+U single point with band energies, 3 runs (22 atoms, 144 k-points, spin-polarised): from 16 s (bands at 20 k-points) to 24 s (bands at 94 k-points) on 16 vCPUs (AMD EPYC), summing to 58 s.", "PBEsol+U DFPT permittivity and Born charges with their ground state (22 atoms, 36 k-points, further k-points of its own for the field's response, spin-polarised): 27 s on 16 vCPUs (AMD EPYC).", "phono3py and FourPhonon, phonon Boltzmann transport with three-phonon scattering and randomly sampled four-phonon processes, after a fit of force constants to given forces (11 atoms, 770 three-phonon q-points): 5.0 min on 16 vCPUs (Intel Xeon).", "Together these used 15 vCPU-hours."]}}